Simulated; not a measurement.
{"formula": "CsRbWSe4", "space_group": "P2_1/m", "property": "orbital make-up of the electronic states", "method": {"name": "r²SCAN+rVV10, with Löwdin's projections of the states", "program": "our DFT code", "known_error": "In our tests on 61 crystals, our DFT code and VASP agreed within 0.05 eV on a centre and 1 point on a share nine times in ten, but another choice of orbitals often changes a share by 10 to 60% of itself, and typically moves a centre by 0.1 eV, or by 0.3 for an early metal's d and 0.7 for a metal's p."}, "notes": ["Our DFT code projects the states on free atoms' orbitals, made orthogonal by Löwdin's method, and our own script averages over energy, so counts and shares are approximate.", "A shell's centre is the mean energy of the middle 80% of its filled states, over all its element's atoms, and its marks are the means around their 10% and 90% points. Its count includes its share of the bonds, so a formally empty shell has one too.", "Energies are from the valence-band top, and states are counted down to −17 eV. A shell may have gaps between its marks, so its centre is a mean and needn't be a level. Weight in a distant band can pull a mark far out, and the centre too.", "The shares of the highest filled and the lowest empty state are means over any states that are degenerate with them. Those within 0.3 eV can differ, since a flatter band nearby can outweigh that state.", "The rest of the states lies in shells that aren't named, such as most elements' outer s, or in no orbital, as between the atoms. Most metals' empty p shells aren't projected on, so their neighbours' counts and shares take in part of that weight.", "The empty d shell of Cs isn't projected on, so the other atoms' shares take in part of that weight.", "These states are calculated without spin–orbit coupling, which would split Cs 5p, Rb 4p, Se 4p and W 5d.", "The remaining notes are on the crystal's structure and ground state.", "The gap in r²SCAN+rVV10 is typically 20 to 30% too narrow, by our tests."], "values": {"filled_shells": {"Cs 5p": {"electrons_per_atom": 6.0, "centre_eV": -7.78, "lower_mark_eV": -7.9, "upper_mark_eV": -7.7}, "Rb 4p": {"electrons_per_atom": 6.0, "centre_eV": -10.25, "lower_mark_eV": -10.3, "upper_mark_eV": -10.2}, "W 5d": {"electrons_per_atom": 4.7, "centre_eV": null, "lower_mark_eV": null, "upper_mark_eV": -2.3}, "Se 4p": {"electrons_per_atom": 4.6, "centre_eV": -1.81, "lower_mark_eV": -3.3, "upper_mark_eV": -0.4}}, "shares_within_0.3_eV_of_the_valence_band_top_percent": {"Se 4p": 98, "W 5d": 1, "the rest": 2}, "shares_within_0.3_eV_of_the_conduction_band_bottom_percent": {"W 5d": 54, "Se 4p": 37, "the rest": 9}, "shares_of_the_highest_filled_state_percent": {"Se 4p": 99, "the rest": 1}, "shares_of_the_lowest_empty_state_percent": {"W 5d": 56, "Se 4p": 33, "the rest": 10}}, "structure": {"cell": {"a": 6.892, "b": 7.307, "c": 10.166, "beta": 108.7}, "sites": [["Cs", "2e", 0.2583, 0.25, 0.3881], ["Rb", "2e", 0.6902, 0.25, 0.9847], ["W", "2e", 0.116, 0.25, 0.7737], ["Se", "2e", 0.1974, 0.25, 0.0151], ["Se", "2e", 0.7641, 0.25, 0.6673], ["Se", "4f", 0.2565, 0.5056, 0.7053]], "relaxed_in": "r²SCAN+rVV10", "starting_structure": "a calculated one from the Alexandria database"}, "ground_state": {"method": "r²SCAN+rVV10", "program": "our DFT code", "energy_above_hull_meV_per_atom": 3, "magnetic_order": "none"}, "notes_on_the_results": {"notes": ["Part of W 5d lies far down, among the s bands, which pull its lower mark down to −6.9 eV, and can pull its centre too, which comes out at −2.79 eV, so neither is given as a value.", "The highest energy at which Cs 5p holds most of the states is −7.67 eV, and the next band begins 3.85 eV above that. The highest energy at which Rb 4p holds most of the states is −10.12 eV, and the next band begins 2.20 eV above that."]}, "run_times": {"this_property": ["Our DFT code, r²SCAN+rVV10 single point with density of states (14 atoms, 48 k-points, 432-point k-mesh for the density of states): 56 s on 16 vCPUs (Intel Xeon)."]}}